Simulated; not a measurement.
{"formula": "Al5O6(BO3)", "space_group": "Cmc2_1", "property": "band gap", "method": {"name": "HSE06, without phonons or spin–orbit coupling, but for the values that name the coupling", "program": "dft"}, "notes": ["HSE06's band edges were sought on its k-mesh, at points where the ground state's bands lie at or near their edges, and where its own levels pointed to a narrower gap. So a place that symmetry doesn't fix is usually taken from those bands, and is only rough.", "Coordinates of k are in the reciprocal axes of the conventional cell."], "structure": {"cell": {"a": 5.678, "b": 14.996, "c": 7.698}, "sites": [["Al", "4a", 0, 0.0563, 0.0001], ["Al", "4a", 0, 0.2031, 0.3508], ["Al", "4a", 0, 0.2444, 0], ["Al", "8b", 0.248, 0.116, 0.6844], ["B", "4a", 0, 0.4846, 0.4623], ["O", "4a", 0, 0.0456, 0.6115], ["O", "4a", 0, 0.1478, 0.1472], ["O", "4a", 0, 0.1696, 0.8161], ["O", "4a", 0, 0.3088, 0.2489], ["O", "4a", 0, 0.4536, 0.0911], ["O", "8b", 0.2104, 0.4522, 0.398], ["O", "8b", 0.2428, 0.1903, 0.4842]], "relaxed_in": "r²SCAN", "starting_structure": "a calculated one from the Materials Project"}, "values": {"band_gap_eV": 6.79, "gap_type": "indirect, but nearly direct", "valence_top_at": "near k = (0.54, 0, 0)", "conduction_bottom_at": "Γ", "least_direct_gap_eV": 6.82, "least_direct_gap_at": "Γ", "band_gap_with_spin_orbit_eV": 6.79}, "ground_state": {"method": "r²SCAN", "program": "dft", "energy_above_hull_meV_per_atom": 0, "band_gap_eV": 5.63, "magnetic_order": "none"}, "notes_on_the_results": {"notes": ["Spin–orbit coupling doesn't change the gap in r²SCAN on this structure, and so is taken not to change HSE06's."], "on_the_method": {"known_error": "In our tests on 19 crystals other than halides to which it gave over 6 eV, HSE06 missed the measured gap, mostly an edge of absorption, by 0.65 eV on average, and was usually too narrow."}}, "run_times": {"this_property": ["HSE06 single point with band energies (30 atoms, 36 k-points, bands at 1 k-point): 2.2 min on 16 vCPUs (AMD EPYC).", "r²SCAN+SOC single point with band energies (30 atoms, 36 k-points, with a search for the band edges): 4.0 min on 16 vCPUs (AMD EPYC).", "Together these used 99 vCPU-minutes.", "Of these, the runs added for a study of the band edges with spin–orbit coupling used 64 vCPU-minutes."]}}